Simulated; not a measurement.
{"formula": "K2Ge(IO3)6", "space_group": "R-3", "property": "orbital make-up of the electronic states", "method": {"name": "r²SCAN, with Löwdin's projections of the states", "program": "our DFT code", "known_error": "In our tests on 61 crystals, our DFT code and VASP agreed within 0.05 eV on a centre and 1 point on a share nine times in ten, but another choice of orbitals often changes a share by 10 to 60% of itself, and typically moves a centre by 0.1 eV, or by 0.3 for an early metal's d and 0.7 for a metal's p."}, "notes": ["Our DFT code projects the states on free atoms' orbitals, made orthogonal by Löwdin's method, and our own script averages over energy, so counts and shares are approximate.", "A shell's centre is the mean energy of the middle 80% of its filled states, over all its element's atoms, and its marks are the means around their 10% and 90% points. Its count includes its share of the bonds, so a formally empty shell has one too.", "What a shell has below the lowest energy that is counted, as in the 2s bands of N, O and F, is left out, so its count can be short.", "Energies are from the valence-band top, and states are counted down to −12 eV, or −17 for K 3p and Ge 4s. A shell may have gaps between its marks, so its centre is a mean and needn't be a level. Weight in a distant band can pull a mark far out, and the centre too.", "The shares of the highest filled and the lowest empty state are means over any states that are degenerate with them. Those within 0.3 eV can differ, since a flatter band nearby can outweigh that state.", "The rest of the states lies in shells that aren't named, such as most elements' outer s, or in no orbital, as between the atoms. Most metals' empty p shells aren't projected on, so their neighbours' counts and shares take in part of that weight.", "These states are calculated without spin–orbit coupling, which would split I 5p.", "The remaining notes are on the crystal's structure and ground state.", "The gap in r²SCAN is typically 20 to 30% too narrow, by our tests."], "structure": {"cell": {"a": 11.167, "c": 11.394}, "sites": [["K", "6c", 0, 0, 0.3244], ["Ge", "3a", 0, 0, 0], ["I", "18f", 0.0208, 0.4104, 0.7742], ["O", "18f", 0.0532, 0.5716, 0.3611], ["O", "18f", 0.0641, 0.5362, 0.1205], ["O", "18f", 0.0794, 0.1556, 0.1013]], "relaxed_in": "r²SCAN", "starting_structure": "a measured one from the Crystallography Open Database"}, "values": {"filled_shells": {"K 3p": {"electrons_per_atom": 6.0, "centre_eV": -10.79, "lower_mark_eV": -11.0, "upper_mark_eV": -10.6}, "Ge 4s": {"electrons_per_atom": 0.6, "centre_eV": -8.37, "lower_mark_eV": -11.5, "upper_mark_eV": -4.1}, "Ge 4p": {"electrons_per_atom": 1.0, "centre_eV": -5.38, "lower_mark_eV": -9.1, "upper_mark_eV": -2.5}, "I 5p": {"electrons_per_atom": 2.2, "centre_eV": -5.01, "lower_mark_eV": -7.8, "upper_mark_eV": -2.1}, "O 2p": {"electrons_per_atom": 4.9, "centre_eV": -2.28, "lower_mark_eV": -6.0, "upper_mark_eV": -0.5}}, "shares_within_0.3_eV_of_the_valence_band_top_percent": {"O 2p": 85, "I 5p": 6, "the rest": 10}, "shares_within_0.3_eV_of_the_conduction_band_bottom_percent": {"I 5p": 55, "O 2p": 30, "Ge 4s": 1, "the rest": 14}, "shares_of_the_highest_filled_state_percent": {"O 2p": 81, "I 5p": 6, "the rest": 12}, "shares_of_the_lowest_empty_state_percent": {"I 5p": 56, "O 2p": 29, "Ge 4p": 1, "the rest": 14}}, "ground_state": {"method": "r²SCAN", "program": "our DFT code", "energy_above_hull_meV_per_atom": 0, "magnetic_order": "none"}, "notes_on_the_results": {"notes": ["The highest energy at which K 3p holds most of the states is −10.59 eV, with no empty range between that and the next filled states."]}, "run_times": {"this_property": ["Our DFT code, r²SCAN single point with density of states (27 atoms, 4×4×4 k-mesh, 8×8×8 k-mesh for the density of states): 38 s on 16 vCPUs (AMD EPYC)."]}}